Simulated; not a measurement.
{"formula": "Co3MnO8", "space_group": "R-3m", "property": "magnetic ground state among collinear orders", "method": {"name": "r²SCAN+U+rVV10 (U = 2.3 eV on Co and 1.7 eV on Mn)", "program": "dft", "known_error": "On oxides and halides with a U in our tests, it told rightly whether a magnet has a net moment or is an antiferromagnet in 158 of 184, missed measured ordered moments by 0.3 μB on average, and gave an order to 10 of 11 that really have none. Its competing phases and elements may have used any of our builds. Put on one zero, their energies agreed within 0.13 meV per atom in nine of ten, but about one magnetic run in fifty ended in another state."}, "notes": ["The moments are spins alone, and a site's is that within a sphere whose radius is about 0.4 of its atom's shortest bond.", "A label such as O1 counts that element's sites, in the structure's order.", "In our tests on oxides, the gap in r²SCAN with a U missed measured ones by 0.5 eV on average, and was about as often too wide as too narrow."], "caution": "Some of these results are doubtful; see the notes after them.", "values": {"magnetic_order": "antiferromagnetic", "kind_of_order_is_decided_in_this_method": true, "net_moment_μB_per_formula_unit": 0.0, "site_moments_μB": {"Co": [1.09, -1.09, 1.03, -1.03], "Mn": [2.64, -2.64], "O1": [0.04, -0.04], "O2": [0.06, -0.06, 0.03, -0.03]}, "list_of_orders": [{"order": "the ground state's order (spins opposed in 2/3 of the Co–Co pairs at 2.82 Å, 1/3 of the Co–Mn pairs at 2.82 Å, 1/3 of the Co–Co pairs at 4.68 Å and 1/3 at 4.89 Å)", "energy_meV_per_magnetic_atom": -8.0}, {"order": "spins opposed in 2/3 of the Co–Co pairs at 2.82 Å, 1/3 of the Co–Mn pairs at 2.82 Å, 1/3 of the Co–Co pairs at 4.68 Å and 2/3 at 4.89 Å", "energy_meV_per_magnetic_atom": -7.2}, {"order": "spins opposed in 2/3 of the Co–Co pairs at 2.82 Å, 1/3 of the Co–Mn pairs at 2.82 Å, 2/3 of the Co–Co pairs at 4.68 Å and 2/3 at 4.89 Å", "energy_meV_per_magnetic_atom": -6.7}, {"order": "parallel spins", "energy_meV_per_magnetic_atom": 0}, {"order": "Co opposed to Mn (spins opposed in none of the Co–Co pairs at 2.82 Å, all of the Co–Mn pairs at 2.82 Å, none of the Co–Co pairs at 4.68 Å and none at 4.89 Å)", "energy_meV_per_magnetic_atom": 9.4}]}, "structure": {"cell": {"a": 5.641, "c": 13.144}, "sites": [["Co", "9d", 0.5, 0, 0.5], ["Mn", "3b", 0, 0, 0.5], ["O", "6c", 0, 0, 0.2374], ["O", "18h", 0.1648, 0.8352, 0.0955]], "relaxed_in": "r²SCAN+U+rVV10 (U = 2.3 eV on Co and 1.7 eV on Mn)", "starting_structure": "a calculated one from the Alexandria database"}, "ground_state": {"method": "r²SCAN+U+rVV10", "program": "dft", "energy_above_hull_meV_per_atom": 175}, "notes_on_the_results": {"notes": ["By their coarse meshes of k-points, the list's energies can be several meV off.", "Another structure of this formula, one from the Materials Project in space group P6_3mc, lies 17 meV per atom below the crystal.", "Spins are opposed in 2/3 of the Co–Co pairs at 2.82 Å and in 1/3 of the Co–Mn pairs at 2.82 Å.", "This is the lowest state found from 21 collinear starts. The list's distances and energies, per Co or Mn atom, are from rougher runs with fewer k-points, on the structure relaxed from parallel spins. With the two compared states relaxed and with the full k-points, this state lies 8.7 meV per Co or Mn atom below parallel spins. The list leaves out further states, from −4.8 up.", "The electrons with a U may settle in several states, and this is the lowest that a search found in this cell. A run that starts from free atoms' orbitals, with high parallel spins, ends instead in a metal. That lies 295 meV per atom above the lowest state that a search of the orbitals finds, with both on a starting guess that a learned potential had relaxed and DFT hadn't."]}}